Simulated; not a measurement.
{"fragment": "CHCHCHCHC", "formula": "C5H4", "face": "W(110)", "about": "Part of a network of reactions for the thermal atomic layer deposition of W on itself. The slab was cut from the crystal at rev-vdW-DF2's lattice (a = 3.172 Å), and is 6.7 Å thick, with its lowest 50% of atoms held. In rev-vdW-DF2's tests of this slab with Cl, CO and an adatom, a finer k-mesh than the energies' moved an energy of adsorption by up to 0.04 eV (2.1%), a wider cell (where the site was the same) by 0.010 eV (0.5%), and more held layers by 0.02 eV (0.8%), where the percentages are of those energies' mean size.", "method": "Plane-wave PAW DFT. rev-vdW-DF2 made the structures and vibrations, from starts that learned potentials proposed, and r²SCAN+rVV10, optB88-vdW and RPBE are single points on those structures. optB88-vdW is close kin to rev-vdW-DF2, so their agreement shows little, and RPBE has no dispersion, so it binds large fragments too weakly. A star marks what is adsorbed. Each fragment is alone in its cell on a clean face, where a film that grows is crowded and rough. Energies are electronic, with no zero-point energy unless they say so. The slab is W64, with its lowest 32 atoms held, in a cell of 1.14 nm² by 22.5 Å, with a dipole correction. Its k-mesh is 3×3 for structures and 3×3 for energies, which are extrapolated from a Gaussian smearing of 0.2 eV. Each energy had a search for lower electronic states. rev-vdW-DF2's also tested for a magnet, and the other methods have spin only where it found one. Free molecules and solids were relaxed in rev-vdW-DF2 too, in cells and meshes of their own, and each method has one cutoff for them and the slab. Atoms count as bonded within 1.22 times the sum of their covalent radii plus 0.1 Å, and hollows of different stacking aren't told apart. Wavenumbers are with the slab held still, so by the reduced mass the stretch of a bond to one of its atoms is too low, by up to about half where that atom is much the lighter.", "search": "The learned potential PET-MAD relaxed 112 starts, which were made by docking it at random sites. It then tried 96 changes to the lowest. Another learned potential relaxed 144 more starts. DFT relaxed 5 of the proposed structures.", "known_errors": ["Against 9 binding energies of H, O and small molecules on Ru, Rh and Ir, derived from measurements, the mean absolute error was 0.33 eV (29% of the mean size) in rev-vdW-DF2, 0.49 (43%) in r²SCAN+rVV10, 0.33 (29%) in optB88-vdW and 0.29 (25%) in RPBE. In rev-vdW-DF2, all of them were too strong. RPBE's error is mostly that of NH₃ and two alkanes, which it binds too weakly or not at all. In rev-vdW-DF2, 7 differences between them of over 0.2 eV (0.61 on average) were 25% off, and 100% had the right sign. So rev-vdW-DF2 missed our pass mark (0.2 eV and 25%, with differences under 50% off and 85% right in sign). Trends between faces are barely tested. No measured case had a halogen, a precursor or a large ligand, or was on Mo or a compound.", "A random 75 early fragments were searched again, about three times as hard and from another seed. In rev-vdW-DF2 that found a state over 0.1 eV lower (3% of a mean formation energy) in 6 of them, by at most 0.8 eV. The larger ones among them had had about 50 to 65 starts on PET-MAD, where later ones have 112."], "first_starts_that_became_something_else_on_PET-MAD": {"cyclo[CCHCHCHCH]*": 2, "cyclo[CCH(CHCH)CH]*": 1}, "formation_energy_eV": {"reaction": "5 CH4(g) → CHCHCHCHC* + 8 H2(g)", "rev-vdW-DF2": 2.93, "r²SCAN+rVV10": 3.24, "optB88-vdW": 3.09, "RPBE": 4.67, "range": "1.74 eV, 50% of their mean size (0.31 eV without RPBE)", "signs": "agree"}, "in_rev-vdW-DF2": {"bonded": "C to 3 W (×2); C to 1 W (×3); H to 1 W", "bonds_to_the_slab_Å": {"C1–W(s)": [2.04, 2.2, 2.29], "C2–W(s)": [2.31], "C4–W(s)": [2.6], "C6–W(s)": [2.31], "C8–W(s)": [2.15, 2.21, 2.33], "H9–W(s)": [2.04]}, "own_bonds_Å": {"C1–C2": 1.43, "C2–H3": 1.1, "C2–C4": 1.43, "C4–H5": 1.09, "C4–C6": 1.44, "C6–H7": 1.1, "C6–C8": 1.44, "C8–H9": 1.16}, "bader_charge_e": -1.84, "bader_charges_e": {"C1": -0.89, "C2": -0.13, "H3": 0.04, "C4": -0.1, "H5": 0.04, "C6": -0.16, "H7": 0.05, "C8": -0.68, "H9": -0.01}, "work_function_eV": {"clean": 5.02, "with_it": 4.53}, "d_band_centre_of_the_bonded_atoms_when_clean_eV": 0.0, "largest_move_of_a_slab_atom_Å": 0.12, "wavenumbers_cm-1": "167 183 216 286 350 391 437 485 514 538 708 759 784 808 900 937 1087 1168 1201 1221 1344 1376 1409 2403 3002 3021 3056", "poses_and_their_eV_above_it_on_the_structures_mesh": [["C to 3 W (×2); C to 1 W (×3); H to 1 W", 0.0], ["C to 3 W (×2); C to 1 W (×2); C to 2 W; H to 1 W", 0.1], ["C to 3 W; C to 1 W (×2); C to 2 W (×2); H to 1 W", 0.28], ["C to 3 W (×2); C to 1 W (×2); H to 1 W", 0.4]], "structure_Å": "C1 0.00 0.00 1.37; C2 -0.90 -0.65 2.27; H3 -1.64 -0.06 2.83; C4 -0.98 -2.06 2.47; H5 -1.85 -2.40 3.03; C6 0.06 -3.03 2.29; H7 0.05 -3.89 2.97; C8 1.26 -2.74 1.54; H9 2.12 -3.38 1.98; W(s) -1.34 -1.15 0.06; W(s) 1.51 -1.16 0.10; W(s) 0.59 1.45 0.06; W(s) -0.32 -3.70 0.11; W(s) 2.49 -3.77 0.01"}, "run_times": ["a search for a fragment's poses with the learned potential PET-MAD (73 atoms): 340 s on 16 vCPUs (AMD EPYC).", "relaxations with a learned potential, and not DFT (73 atoms): 13 s on one shared H100.", "rev-vdW-DF2 relaxation of a slab, 6 runs (64 to 73 atoms): 78 to 281 s each on 16 vCPUs (AMD EPYC, Intel Xeon).", "rev-vdW-DF2 single point on a slab, with a search for lower electronic states, 3 runs (64 to 73 atoms): 35 to 337 s each on 16 vCPUs (AMD EPYC).", "r²SCAN+rVV10 single point on a slab, with a search for lower electronic states, 2 runs (64 to 73 atoms): 161 to 196 s each on 16 vCPUs (AMD EPYC, Intel Xeon).", "optB88-vdW single point on a slab, with a search for lower electronic states, 2 runs (64 to 73 atoms): 45 to 75 s each on 16 vCPUs (AMD EPYC).", "RPBE single point on a slab, with a search for lower electronic states, 2 runs (64 to 73 atoms): 36 to 61 s each on 16 vCPUs (AMD EPYC, Intel Xeon).", "rev-vdW-DF2 force constants of an adsorbate by finite differences in the DFT code, 2 runs (73 atoms): 890 to 922 s each on 16 vCPUs (Intel Xeon)."]}